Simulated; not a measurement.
{"formula": "LaFeCoC2", "space_group": "I-4m2", "property": "phonon-limited electrical resistivity", "method": {"name": "Harmonic phonons and their coupling to the electrons by linear response in r²SCAN, without spin–orbit coupling, and then the Boltzmann equation, whose result our own script scales to the converged plasma energy", "program": "dft", "known_error": "In our tests it gave 0.35 to 1.6 times the measured resistivities of 37 compounds, and typically 0.85 times."}, "notes": ["The mesh of phonons stands for a supercell 14 Å wide. The electrons' smearing of 0.4 eV, with which the phonons were calculated, can hide a weak charge-density wave. For the sums over the Fermi surface, the phonons and their coupling were interpolated onto a much denser mesh.", "The resistivity that is given without an axis is the inverse of the conductivity's mean over directions, the mean free path is a mean too, and the plasma energy a root mean square.", "In our tests on 20 superconductors, λ in r²SCAN was typically 1.5 times the value inferred from experiment.", "The remaining notes are on the crystal's structure and ground state.", "r²SCAN puts the magnetic metals Cr, Fe and Co too low in energy beside many of their compounds, so one that has been made can seem unstable, most of all where that element is among its competing phases."], "caution": "Some of these results are doubtful; see the notes after them.", "structure": {"cell": {"a": 3.4, "c": 10.524}, "sites": [["La", "2a", 0, 0, 0], ["Fe", "2c", 0, 0.5, 0.25], ["Co", "2d", 0, 0.5, 0.75], ["C", "4e", 0, 0, 0.3362]], "relaxed_in": "r²SCAN", "starting_structure": "a calculated one from the Alexandria database"}, "values": {"resistivity_300K_microohm_cm": 19, "resistivity_by_axis_300K_microohm_cm": {"a": 20, "c": 16}, "resistivity_rise_300K_percent_per_K": 0.44, "resistivity_77K_microohm_cm": 2.0, "resistivity_of_8nm_wire_along_best_of_three_axes_300K_microohm_cm": 26, "current_weighted_mean_free_path_300K_nm": 8.7, "drude_lifetime_300K_fs": 18, "electronic_thermal_conductivity_by_wiedemann_franz_300K_W_per_m_K": 40, "plasma_energy_eV": 3.8, "plasma_energy_by_axis_eV": {"a": 3.7, "c": 4.0}, "root_mean_square_fermi_speed_1e6_m_per_s": 0.42, "states_of_both_spins_at_fermi_level_per_eV_per_atom": 0.38, "electron_phonon_coupling_lambda": 0.28, "transport_electron_phonon_coupling": 0.29, "phonon_energy_below_which_half_of_the_transport_coupling_lies_meV": 26, "phonon_energy_below_which_half_of_the_resistivity_at_77K_lies_meV": 14}, "ground_state": {"method": "r²SCAN", "program": "dft", "energy_above_hull_meV_per_atom": 151, "magnetic_order": "none"}, "notes_on_the_results": {"notes": ["In μΩ cm, the resistivity is 1207 times the transport coupling, λ_tr, over the square of the plasma energy in eV, times 0.82 for how fully 300 K excites the phonons, and times 0.94 for the rest: the current favours the states that scatter least, and the bands change within kT of the Fermi level. The rise with temperature and the value at 77 K are by Ziman's formula, which at 77 K lay 10 to 80% above the full Boltzmann equation in our tests.", "The wire is a square one along c, the best of three directions at right angles, whose walls scatter every electron diffusely. Wires in other directions may differ: in our two tests on cubic metals, they gave up to 7% more in NiAl, and about twice as much in ReO₃.", "The mean free path isn't scaled to the converged plasma energy, and its convergence with the mesh for the Fermi surface wasn't checked. With an eighth of the points on the mesh for the Fermi surface, the resistivity comes out within 1%, and the wire's differs by under 1%. The full mesh's density of states is within 3% of the converged one. The phonons' own mesh wasn't refined. At q = (0.5, 0, 0.5) in the reciprocal axes of the cell that is given, where a distortion would double the primitive cell, the phonons are merely interpolated, so an instability there could be missed."]}, "run_times": {"this_property": ["r²SCAN single point, 2 runs (5 atoms): 6 s (147 k-points) and 11 s (1,600 k-points) on 4 vCPUs (Intel Xeon).", "r²SCAN relaxation (5 atoms, 800 k-points, 2 steps): 14 s on 4 vCPUs (Intel Xeon).", "r²SCAN DFPT electron–phonon coupling with its ground state, Boltzmann resistivity and Eliashberg equations (5 atoms, 256 k-points, 32-point q-mesh, 6,912-point fine k- and q-mesh): 29 min on 16 vCPUs (Intel Xeon).", "Together these used 7.8 vCPU-hours."]}}